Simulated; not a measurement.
{"formula": "C7H3NF2", "space_group": "P-1", "property": "relaxed structure and formation energy", "method": {"name": "r²SCAN+rVV10", "program": "dft", "known_error": "On molecular and organic crystals with hydrogen in our tests, none with a Hubbard U, it put 14 formation energies 0.1 eV per atom below their measured enthalpies, and made volumes 5% too small, on average. Its competing phases and elements may have used any of our builds. Put on one zero, their energies agreed within 0.13 meV per atom in nine of ten, but about one magnetic run in fifty ended in another state."}, "notes": ["The hull is built from a list of measured and predicted phases of these elements, in the same method. Most of those were relaxed by a learned potential and then loosely by DFT, which in a few left the potential's cell as it was.", "The formation energy leaves out zero-point energy, which matters with so much hydrogen.", "The cohesive energy is relative to free atoms, and not to free molecules.", "An organic compound can lie far above the hull and still keep, since its bonds change only over high barriers.", "A label such as C1 counts that element's sites, in the structure's order.", "The formation energy is relative to graphite, H₂ molecules, N₂ molecules and F₂ molecules.", "Our list of phases has no other structure of this formula, so none was compared.", "In a crystal of molecules, the gap in r²SCAN+rVV10 was typically 35 to 45% narrower than by G₀W₀ in our tests."], "structure": {"cell": {"a": 6.468, "b": 7.084, "c": 7.225, "alpha": 111.2, "beta": 105.17, "gamma": 100.83}, "sites": [["C", "2i", 0.2308, 0.2375, 0.2602], ["C", "2i", 0.2319, 0.4365, 0.3886], ["C", "2i", 0.2457, 0.2034, 0.0626], ["C", "2i", 0.248, 0.6039, 0.3283], ["C", "2i", 0.253, 0.807, 0.4664], ["C", "2i", 0.2584, 0.3631, 0.9933], ["C", "2i", 0.2601, 0.5605, 0.127], ["H", "2i", 0.219, 0.1142, 0.3154], ["H", "2i", 0.2467, 0.0489, 0.9587], ["H", "2i", 0.2667, 0.3335, 0.8383], ["N", "2i", 0.2587, 0.9734, 0.5809], ["F", "2i", 0.2206, 0.4769, 0.581], ["F", "2i", 0.2719, 0.7174, 0.0651]], "relaxed_in": "r²SCAN+rVV10", "before_relaxation": {"source": "a measured one from the Crystallography Open Database", "space_group": "P-1", "cell": {"a": 6.816, "b": 7.217, "c": 7.295, "alpha": 111.4, "beta": 104.57, "gamma": 101.06}, "sites": [["C", "2i", 0.2302, 0.2478, 0.2629], ["C", "2i", 0.2323, 0.4434, 0.3895], ["C", "2i", 0.2434, 0.213, 0.0673], ["C", "2i", 0.2481, 0.6067, 0.3299], ["C", "2i", 0.2526, 0.81, 0.4672], ["C", "2i", 0.2575, 0.3692, 0.9989], ["C", "2i", 0.2594, 0.5625, 0.131], ["H", "2i", 0.221, 0.143, 0.313], ["H", "2i", 0.243, 0.077, 0.975], ["H", "2i", 0.261, 0.343, 0.86], ["N", "2i", 0.2575, 0.9722, 0.5773], ["F", "2i", 0.2212, 0.4843, 0.5811], ["F", "2i", 0.2716, 0.7175, 0.0699]]}}, "values": {"formation_energy_eV_per_atom": -0.223, "energy_above_hull_meV_per_atom": 376, "cohesive_energy_eV_per_atom": 5.42, "band_gap_eV": 3.69, "gap_is_direct": false, "least_direct_gap_eV": 3.78, "density_g_per_cm3": 1.63, "volume_Å3_per_atom": 10.88, "magnetic_order": "none", "dimensions_of_bonding": 0, "is_polar": false, "nearest_neighbours_Å": {"C–H": 1.08, "C–N": 1.16, "C–F": 1.34, "C–C": 1.38}, "neighbours": {"C1, C3 and C6": "1 H at 1.08 Å and 2 C at 1.38 to 1.39 Å (C–C–C 118 to 122°)", "C2 and C7": "1 F at 1.34 Å and 2 C at 1.38 to 1.40 Å", "C4": "3 C (2 at 1.40 and 1 at 1.41 Å)", "C5": "1 N at 1.16 Å and 1 C at 1.41 Å (N–C–C 179°)", "H1, H2 and H3": "1 C at 1.08 Å", "N": "1 C at 1.16 Å", "F1 and F2": "1 C at 1.34 Å"}, "lowest_mixture_of_other_formulas": [{"formula": "C", "share_of_atoms": 0.533}, {"formula": "NH4(HF)3F", "space_group": "R3c", "share_of_atoms": 0.396, "formation_energy_eV_per_atom": -1.365, "structure_is_from": "the Materials Project"}, {"formula": "N2", "space_group": "P4_2/mnm", "share_of_atoms": 0.044, "formation_energy_eV_per_atom": -0.047, "structure_is_from": "the Materials Project"}, {"formula": "CF4", "space_group": "C2/c", "share_of_atoms": 0.028, "formation_energy_eV_per_atom": -2.036, "structure_is_from": "the Materials Project"}], "energy_above_that_mixture_meV_per_atom": 376}, "measured": ["Measured at 174 K: a = 6.816 Å, b = 7.217 Å, c = 7.295 Å, α = 111.40°, β = 104.57° and γ = 101.06° (Britton, Acta Crystallographica E, 2004; COD 2204602). The relaxed volume is 7.8% smaller. In the measured cell, the relaxed fractional coordinates put every atom but H within 0.08 Å of its measured place, and every H within 0.22 Å. A measured place of H is often rough, above all where it was found with X-rays, which hardly see H and put it too near the atom that it is bonded to.", "Measured: volume 11.80 Å³/atom (174 K, diffraction)."], "notes_on_the_results": {"notes": ["DFT reaches this structure both by itself and after a learned potential has taken the relaxation's first steps. No distortion of lower symmetry was looked for, except any that an order of spins or orbitals brings, so the crystal may be unstable against one.", "Its volume ends 8% smaller than in the measured structure from which it began. The calculation leaves out thermal and zero-point expansion.", "The strongest bonds, judged by their lengths, form separate C₇H₃NF₂ groups, and the shortest contact between those is H–F at 2.40 Å. Between atoms other than H it is F–F at 2.91 Å.", "No moments survive from a start with parallel spins.", "The band gap is indirect, from a point near k = (0.23, 0.3, −0.03) to a point near k = (−0.57, 0.11, 0.37). The least direct gap lies at the zone-boundary point k = (0.5, −0.5, 0). Here k is in the reciprocal axes of the conventional cell."]}, "run_times": {"relaxation_and_ground_state": ["The learned potential PET-MAD, first guess at the structure, which DFT may not use (26 atoms): 14 s on 4 vCPUs (Intel Xeon).", "r²SCAN+rVV10 single point, 2 runs (26 atoms, 36 k-points, spin-polarised): 6 to 8 s each on 16 vCPUs (AMD EPYC).", "r²SCAN+rVV10 relaxation, 5 runs (26 atoms): from 7 s (36 k-points, 2 steps) to 15 s (36 k-points, 13 steps) on 16 vCPUs, summing to 52 s.", "r²SCAN+rVV10 single point with band energies, 2 runs (26 atoms, 36 k-points): 8 s (bands at 60 k-points) and 9 s (bands at 156 k-points) on 16 vCPUs (AMD EPYC).", "Together these used 23 vCPU-minutes."]}}